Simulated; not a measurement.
{"material": "Ga0.75Sc0.25N with compensating vacancies on 4.17% of the cation sites and compensating vacancies on 4.17% of the N sites, stress-free", "series": ["Wurtzites with 2 anion vacancies and 2 cation vacancies, in a cell of 48 formula units, stress-free: the host changes", "Ga0.75Sc0.25N with n anion vacancies and n cation vacancies, in a cell of 48 formula units, stress-free: the number n changes"], "method": "Plane-wave PAW DFT in our DFT code, with static nuclei, in a neutral periodic cell of 48 formula units, Ga34Sc12N46. Structures were searched with the learned potential PET-MAD, which also proposed the steps, and relaxed on r²SCAN+rVV10's forces at the k-point (¼, ¼, ¼). Values in r²SCAN, PBEsol and LDA are each relaxed again in that functional, on its own lattice, and HSE06's are single points on the r²SCAN+rVV10 structures. Energies, gaps and charges are taken on four k-points that include Γ, after a search for lower electronic states, which also tries spin in the main method, and in the others if the gap is narrow. A gap is between the last filled and the first empty level there, a defect's included. The smooth cutoff is centred at 570 eV, or 510 eV in HSE06. The cell's size and c/a are free, and it keeps its hexagonal shape. The cations are in one fixed quasi-random arrangement. Coordinations are Hoppe's effective ones, with their weighted bond lengths. The dopants' and vacancies' sites aren't searched again in the reversed state, so it can differ in energy. Uniform reversal is a climbing elastic band on which the columns of atoms along c are held in step. The atoms are otherwise free. A barrier is its top over the starting state. That top wasn't tested for a second unstable direction, so a lower way may lie beside it. The polarisation is half the charge that a reversal moves along c, by Berry phases. Those phases, and the images' and the reversed state's energies, are at (¼, ¼, ¼). The steepest slope is the field along c at which the band's own path would run downhill throughout. Nothing is relaxed in a field, so it only estimates the intrinsic coercive field. Real films switch by nuclei and moving walls, at lower fields. The free path holds no atoms, and its barrier depends on the cell's size. It was searched with PET-MAD, on which its way between the saddles rests. The other methods have only the saddle that is highest in the main one.", "known_errors": ["The checks against measurements give mean differences, for r²SCAN+rVV10 unless another method is named. Our marks were set beforehand. A value's is in brackets, and changes between compositions or stresses have to be within 50% of their size, with 80% going the right way.", "The polarisation, against the remanent one of AlScN, AlBN, AlYN, AlGdN, GaScN and ZnMgO films: 7% off on 15 values (mark 10%); the changes are 37% off; 6 of 6 go the right way. This met our marks.", "The steepest slope of a uniform reversal's energy against its polarisation, in stress-free cells, against alloy films' coercive fields: 4.0 times as large on 9 values (mark 50%). This missed our marks. In clamped AlScN it's 6 times. Films switch by nuclei and moving walls.", "That slope's relative changes, against those of coercive fields: the changes are 39% off; 12 of 14 go the right way. This met our marks.", "Barriers have no measured values. Other dopants weren't checked, nor the effects of vacancies.", "VASP's r²SCAN+rVV10 differs by 1% on 6 barriers (of 228 meV per formula unit on average).", "In undoped crystals, on 24 barriers (of 409 meV per formula unit on average), the differences from the RPA are 3% for r²SCAN+rVV10, 4% for r²SCAN, 8% for PBEsol, 4% for LDA and 2% for HSE06.", "The free path is searched twice, the second time harder, and the lower sound one is kept. ", "Our DFT code warns that the Berry phases' mesh is coarse, but 2×2×4 k-points changed 7 polarisations by 0.2% at most.", "Another quasi-random arrangement of the dopants changed 12 uniform barriers by 4% on average, and 19 meV per formula unit at most."], "doubts": ["Some of these results are doubtful; see the notes after them."], "starting_state": {"r²SCAN+rVV10": {"a_A": 3.241, "c_A": 5.216, "c_over_a": 1.61, "mean_u": 0.3775, "least_and_most_buckling_of_a_column_A": [0.27, 0.78], "volume_per_cation_site_A3": 23.72, "by_element": {"Ga": {"coordination": 3.9, "bond_A": 1.946, "bader_charge_e": 1.63}, "Sc": {"coordination": 3.9, "bond_A": 2.094, "bader_charge_e": 1.9}, "N": {"coordination": 3.8, "bond_A": 1.973, "bader_charge_e": -1.7}}}, "gap_eV": {"r²SCAN+rVV10": 1.75, "HSE06": 2.56}}, "uniform_reversal": {"by the layered hexagonal structure": {"motion": "Each buckled layer flattens, and buckles the other way.", "barrier_meV_per_formula_unit": {"r²SCAN+rVV10": 276.4, "r²SCAN": 286.0, "PBEsol": 256.6, "LDA": 259.9, "HSE06": 287.7}, "polarisation_uC_per_cm2": {"r²SCAN+rVV10": 121.4, "r²SCAN": 120.5, "PBEsol": 120.9, "LDA": 123.4}, "steepest_slope_as_a_field_there_and_back_MV_per_cm": {"r²SCAN+rVV10": [31.5, 31.3], "r²SCAN": [32.2, 31.9], "PBEsol": [29.4, 29.4], "LDA": [30.1, 30.1]}, "reversed_state's_energy_meV_per_formula_unit": {"r²SCAN+rVV10": 6.9, "r²SCAN": 6.3, "PBEsol": 5.1, "LDA": 5.8}, "r²SCAN+rVV10": {"anions'_mean_travel_against_the_cations_A": 1.274, "effective_charge_of_an_anion_over_that_travel_e": -2.94, "images": {"charge_switched_uC_per_cm2": [0.0, 5.4, 13.9, 27.4, 48.2, 79.4, 120.7, 160.0, 191.6, 213.7, 228.3, 237.3, 242.7], "energy_meV_per_formula_unit": [0.0, 12.0, 49.9, 110.6, 182.5, 248.2, 276.2, 252.4, 193.5, 123.8, 61.3, 20.3, 6.9], "largest_force_left_eV_per_A": 0.06}}, "top": {"r²SCAN+rVV10": {"a_A": 3.405, "c_A": 4.549, "c_over_a": 1.336, "mean_u": 0.4989, "least_and_most_buckling_of_a_column_A": [-0.01, 0.08], "volume_per_cation_site_A3": 22.84, "by_element": {"Ga": {"coordination": 3.9, "bond_A": 1.974, "bader_charge_e": 1.66}, "Sc": {"coordination": 4.2, "bond_A": 2.128, "bader_charge_e": 1.9}, "N": {"coordination": 3.9, "bond_A": 2.006, "bader_charge_e": -1.72}}}, "gap_eV": {"r²SCAN+rVV10": 0.92, "HSE06": 1.62}}}}, "lowest_free_path_found": {"search": "PET-MAD relaxed 10 paths, towards 1 reversed state. The one that was kept, by its r²SCAN+rVV10 top, began as the route by the layered hexagonal structure, taken by single columns. It has 21 high summits in PET-MAD, of which r²SCAN+rVV10 refined 1.", "barrier_meV_per_formula_unit": {"r²SCAN+rVV10": 98.4, "r²SCAN": 93.0, "PBEsol": 89.6, "LDA": 95.1, "HSE06": 91.2}, "r²SCAN+rVV10": {"barrier_eV_per_cell": 4.72, "barrier_over_the_lowest_uniform_one": 0.36, "columns_at_the_top": {"under a fifth of the way": 9, "on their way": 1, "over four fifths of the way": 14}}, "top": {"r²SCAN+rVV10": {"a_A": 3.257, "c_A": 5.284, "c_over_a": 1.622, "mean_u": 0.5294, "least_and_most_buckling_of_a_column_A": [-0.73, 0.76], "volume_per_cation_site_A3": 24.27, "by_element": {"Ga": {"coordination": 3.9, "bond_A": 1.946, "bader_charge_e": 1.63}, "Sc": {"coordination": 3.7, "bond_A": 2.073, "bader_charge_e": 1.89}, "N": {"coordination": 3.8, "bond_A": 1.969, "bader_charge_e": -1.7}}}, "gap_eV": {"r²SCAN+rVV10": 1.66, "HSE06": 2.41}}}, "changes": {"from": "GaN with Sc on 25% of the cation sites, stress-free", "the barrier to uniform reversal by the layered hexagonal structure, in meV per formula unit": {"r²SCAN+rVV10": 8.2, "r²SCAN": 7.2, "PBEsol": 8.3, "LDA": 7.8, "HSE06": 11.6, "methods_agree_on_the_sign": "yes"}, "the barrier on the lowest free path found, in meV per formula unit": {"r²SCAN+rVV10": 3.0, "r²SCAN": 2.3, "PBEsol": 0.9, "LDA": 0.7, "HSE06": 3.1, "methods_agree_on_the_sign": "too close to tell"}, "the polarisation that reverses by the layered hexagonal structure, in μC/cm²": {"r²SCAN+rVV10": 0.0, "r²SCAN": -0.6, "PBEsol": -0.6, "LDA": -0.3, "methods_agree_on_the_sign": "too close to tell"}}, "r²SCAN+rVV10_structure_at_the_top_by_the_layered_hexagonal_structure": {"cell_A": [[10.216, 0.0, 0.0], [0.0, 11.796, 0.0], [0.0, 0.0, 9.098]], "fractional_positions": {"Ga": "0.1679 0.2464 0.9678; 0.0028 0.1712 0.2187; 0.1695 0.4170 0.2181; 0.9802 0.0078 0.4695; 0.1673 0.2513 0.4723; 0.9976 0.1762 0.7203; 0.1611 0.4221 0.7210; 0.0005 0.4928 0.9724; 0.9917 0.6651 0.2275; 0.1492 0.9278 0.2443; 0.9972 0.4972 0.4662; 0.1468 0.7532 0.4704; 0.9849 0.6622 0.7106; 0.1468 0.9254 0.6928; 0.3315 0.1618 0.2091; 0.4925 0.4079 0.2186; 0.5048 0.2440 0.4738; 0.3321 0.4782 0.9681; 0.5112 0.9211 0.2492; 0.4932 0.7482 0.4741; 0.5158 0.9145 0.6924; 0.8381 0.2673 0.9692; 0.6752 0.1563 0.2072; 0.6800 0.0027 0.4711; 0.8298 0.2504 0.4698; 0.6773 0.1581 0.7351; 0.8315 0.4199 0.7133; 0.6632 0.4980 0.9720; 0.8228 0.7252 0.9691; 0.8345 0.9041 0.2098; 0.6605 0.4990 0.4656; 0.8192 0.7436 0.4670; 0.6562 0.6667 0.7316; 0.8333 0.9031 0.7289", "Sc": "0.0869 0.7931 0.9674; 0.3514 0.9540 0.9690; 0.5132 0.2351 0.9728; 0.3315 0.9984 0.4686; 0.3299 0.1602 0.7309; 0.5010 0.4148 0.7204; 0.3177 0.6975 0.1793; 0.3276 0.5141 0.4691; 0.3202 0.7014 0.7573; 0.8838 0.0422 0.9703; 0.8300 0.4160 0.2263; 0.6461 0.6678 0.2016", "N": "0.9903 0.0079 0.2042; 0.1705 0.2498 0.2244; 0.9988 0.1686 0.4699; 0.1625 0.4163 0.4680; 0.9891 0.0101 0.7330; 0.1607 0.2580 0.7146; 0.9994 0.1848 0.9689; 0.1636 0.4096 0.9711; 0.0095 0.5025 0.2229; 0.1339 0.7701 0.2141; 0.9906 0.6621 0.4687; 0.1433 0.9221 0.4689; 0.9966 0.4992 0.7154; 0.1291 0.7671 0.7226; 0.9904 0.6492 0.9690; 0.2974 0.7905 0.9681; 0.3290 0.9938 0.2139; 0.5007 0.2399 0.2166; 0.3341 0.1693 0.4731; 0.4958 0.4104 0.4729; 0.3308 0.9789 0.7241; 0.5116 0.2372 0.7287; 0.3254 0.1520 0.9663; 0.5015 0.4104 0.9656; 0.3333 0.5061 0.1955; 0.4877 0.7675 0.2324; 0.3148 0.6868 0.4686; 0.5120 0.9219 0.4702; 0.3208 0.5166 0.7416; 0.5045 0.7566 0.6987; 0.6746 0.9944 0.2252; 0.8348 0.2433 0.2264; 0.6690 0.1650 0.4684; 0.8293 0.4179 0.4688; 0.6760 0.9953 0.7145; 0.8321 0.2544 0.7126; 0.7006 0.1589 0.9724; 0.8315 0.4234 0.9705; 0.6496 0.4901 0.2198; 0.8280 0.7440 0.2297; 0.6540 0.6606 0.4678; 0.8346 0.9114 0.4697; 0.6710 0.5022 0.7177; 0.8223 0.7426 0.7070; 0.6587 0.6579 0.9674; 0.8803 0.8752 0.9682"}}, "notes_on_the_results": {"doubts": ["On the route by the layered hexagonal structure, in r²SCAN+rVV10, r²SCAN, PBEsol and LDA, an atom ends on another site than its own, as when it fills a vacancy. That hop is part of the route's energies and of the charge that it moves."]}, "run_times": ["one route's r²SCAN+rVV10 relaxations and elastic bands in our DFT code, with starts and steps from PET-MAD (92 atoms): 679 s on 8 vCPUs (AMD EPYC).", "a search for paths with PET-MAD, and its r²SCAN+rVV10 saddles in our DFT code, 2 runs (92 atoms): 4,673 to 7,795 s each on 16 vCPUs (Intel Xeon).", "r²SCAN+rVV10 single points in our DFT code, with a search for lower electronic states and Bader charges (92 atoms): 1,275 s on 8 vCPUs (Intel Xeon).", "the phases, bands and saddle relaxed again in r²SCAN, in our DFT code, with steps from PET-MAD (92 atoms): 1,586 s on 8 vCPUs (Intel Xeon).", "r²SCAN single points in our DFT code, with a search for lower electronic states (92 atoms): 597 s on 8 vCPUs (Intel Xeon).", "the phases, bands and saddle relaxed again in PBEsol, in our DFT code, with steps from PET-MAD (92 atoms): 543 s on 8 vCPUs (Intel Xeon).", "PBEsol single points in our DFT code, with a search for lower electronic states (92 atoms): 416 s on 8 vCPUs (AMD EPYC 9755).", "the phases, bands and saddle relaxed again in LDA, in our DFT code, with steps from PET-MAD (92 atoms): 1,007 s on 8 vCPUs (Intel Xeon).", "LDA single points in our DFT code, with a search for lower electronic states (92 atoms): 338 s on 8 vCPUs (AMD EPYC).", "HSE06 single points in our DFT code, with a search for lower electronic states (92 atoms): 8,604 s on 16 vCPUs (Intel Xeon).", "r²SCAN+rVV10 single points in our DFT code, with a search for lower electronic states and Berry phases (92 atoms): 910 s on 8 vCPUs (Intel Xeon).", "r²SCAN single points in our DFT code, with a search for lower electronic states and Berry phases (92 atoms): 761 s on 8 vCPUs (Intel Xeon).", "PBEsol single points in our DFT code, with a search for lower electronic states and Berry phases (92 atoms): 363 s on 8 vCPUs (Intel Xeon).", "LDA single points in our DFT code, with a search for lower electronic states and Berry phases (92 atoms): 197 s on 8 vCPUs (Intel Xeon)."]}